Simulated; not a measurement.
{"formula": "Cs2SnAs2", "space_group": "Ibam", "property": "lattice thermal conductivity", "of": {"temperature_K": 600}, "method": {"name": "the phonons' Boltzmann equation by relaxation times, with three-phonon and isotope scattering, and wave-like tunnelling between branches, on forces from r²SCAN+rVV10", "program": "The DFT code and phono3py 4.13, with our own scripts for the force constants", "known_error": "In our tests near 300 K, some in PBEsol, crystals that were too anharmonic for this method or had imaginary modes came out at 0.3 to 4 times the measured value."}, "notes": ["Wavevectors q are in the reciprocal axes of the conventional cell. After ≡ comes the shortest equivalent one.", "The values leave out spin–orbit coupling.", "The remaining notes are on the crystal's structure and ground state.", "The gap in r²SCAN+rVV10 is typically 20 to 30% too narrow, by our tests."], "caution": "Some of these results are doubtful; see the notes after them.", "structure": {"cell": {"a": 7.707, "b": 14.698, "c": 6.932}, "sites": [["Cs", "8j", 0.1598, 0.3531, 0], ["Sn", "4a", 0, 0, 0.25], ["As", "8j", 0.1758, 0.099, 0]], "relaxed_in": "r²SCAN+rVV10", "starting_structure": "a measured one from the Crystallography Open Database"}, "values": {"conductivity_W_per_m_K": null}, "ground_state": {"method": "r²SCAN+rVV10", "program": "dft", "energy_above_hull_meV_per_atom": 0, "magnetic_order": "none"}, "notes_on_the_results": {"notes": ["The conductivity isn't settled, since the fitted force constants give imaginary phonons, among them one of 7i cm⁻¹ at the zone-boundary point q = (0, 0, 1) ≡ (0, 1, 0) (in the Brillouin zone of Ibam), moving the atoms mostly along c, with 45% of its kinetic energy on Cs, 30% on As and 24% on Sn, which may be the fit's error or a real instability.", "With the imaginary modes simply left out, phono3py gives 0.49 W/(m K) at 600 K, as a mean over directions, with principal values from 0.26 to 0.86. That is by relaxation times and tunnelling, and without four-phonon scattering. It may be far off, and counts as no value. In our test in DFT, five real crystals with modes of up to 110i cm⁻¹ came out at 0.3 to 1.9 times their measured conductivities.", "Its harmonic spectrum, by frozen waves, leaves it unsettled whether any mode is imaginary. The lowest came out at 5i cm⁻¹ at the zone-boundary point q = (0, 0, 1) ≡ (0, 1, 0)."]}, "run_times": {"this_property": ["Drawing of randomly displaced supercells: 2 s on 4 vCPUs (AMD EPYC).", "r²SCAN+rVV10 single point, 130 runs: from 5 s (30 atoms, 6 k-points) to 24 s (50 atoms, 4 k-points) on 16 vCPUs (AMD EPYC), summing to 31 min.", "r²SCAN+rVV10 single point, 2 runs (30 atoms, 4 k-points): 20 to 22 s each on 4 vCPUs (AMD EPYC).", "r²SCAN DFPT permittivity and Born charges with their ground state (10 atoms, 48 k-points, 5×5×5 k-mesh for the density and further k-points of its own for the field's response): 33 s on 16 vCPUs (AMD EPYC).", "phono3py, harmonic phonons, after a fit of force constants to given forces (10 atoms, 990 q-points): 38 s on 16 vCPUs (AMD EPYC).", "phono3py, phonon Boltzmann transport by relaxation times with three-phonon scattering, after a fit of force constants to given forces (10 atoms, 990 q-points): 2.4 min on 16 vCPUs (AMD EPYC).", "Together these used 9.4 vCPU-hours."]}}